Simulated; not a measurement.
{"formula": "Ba2YInSe5", "space_group": "Cmc2_1", "property": "relaxed structure and ground state", "method": {"name": "r²SCAN0", "program": "dft", "in_general": "The crystal is relaxed with density functional theory in a plane-wave PAW code, using r²SCAN0, a hybrid of r²SCAN with a quarter of exact exchange, with spin. DFT starts from a learned potential's guess (PET-MAD or PET-OMat) where that lies near the starting structure, and from the starting structure too where the guess goes far. A few collinear magnetic orders are tried wherever a moment survives, and the relaxation keeps the starting symmetry unless such an order lowers it. All this is at 0 K, for perfectly ordered crystals, without zero-point energy, spin–orbit coupling, a Hubbard U or long-range dispersion forces. Here r²SCAN relaxes each crystal first and searches its magnetic orders. r²SCAN0 then relaxes it again on a coarser k-mesh, and its energy is corrected to the usual mesh by the change that r²SCAN shows between the two. In HSE06, where we tested it, that leaves an error of about 2 meV per atom in an insulator, and up to 20 in a metal. Where both functionals give a crystal no moments and a gap of over 0.15 eV, and r²SCAN shows that the coarser mesh displaces its structure, that is corrected in the same way."}, "values": {"volume_Å3_per_atom": 30.24, "density_g_per_cm3": 5.33, "formation_energy_eV_per_atom": -2.049, "band_gap_eV": 3.06, "least_direct_gap_eV": 3.06, "magnetic_order": "none"}, "structure": {"cell": {"a": 4.276, "b": 18.977, "c": 13.417}, "sites": [["Ba", "4a", 0, 0.1173, 0], ["Ba", "4a", 0, 0.1317, 0.3658], ["Y", "4a", 0, 0.2105, 0.661], ["In", "4a", 0, 0.4456, 0.2446], ["Se", "4a", 0, 0.0507, 0.6336], ["Se", "4a", 0, 0.2908, 0.0217], ["Se", "4a", 0, 0.3127, 0.3089], ["Se", "4a", 0, 0.3552, 0.6798], ["Se", "4a", 0, 0.4961, 0.9124]], "relaxed_in": "r²SCAN0", "starting_structure": "a measured one from the Crystallography Open Database", "before_relaxation": {"space_group": "Cmc2_1", "cell": {"a": 4.252, "b": 18.74, "c": 13.271}, "sites": [["Ba", "4a", 0, 0.1171, 0], ["Ba", "4a", 0, 0.1325, 0.3682], ["Y", "4a", 0, 0.211, 0.6635], ["In", "4a", 0, 0.4481, 0.2447], ["Se", "4a", 0, 0.0502, 0.6319], ["Se", "4a", 0, 0.291, 0.0235], ["Se", "4a", 0, 0.313, 0.3119], ["Se", "4a", 0, 0.357, 0.6816], ["Se", "4a", 0, 0.4951, 0.9156]]}}, "measured": ["Measured at 153 K: a = 4.252 Å, b = 18.740 Å and c = 13.271 Å (Yin et al., Inorganic Chemistry, 2012; COD 4329518). The relaxed volume is 3.0% larger. In the measured cell, the relaxed fractional coordinates put every atom within 0.05 Å of its measured place."], "notes_on_the_results": {"notes": ["Relaxed Ba₂YInSe₅: space group Cmc2_1, 18 atoms in the primitive cell, 30.24 Å³ per atom, 5.33 g/cm³", "Neighbours: Ba1 and Ba2 have 8 Se at 3.27 to 3.91 Å [more Se from 4.66 Å]. Y has 6 Se at 2.76 to 3.06 Å [YSe₆ octahedron, uneven bonds, angles 84 to 98°]. In has 4 Se (1 at 2.51, 2 at 2.61 and 1 at 2.67 Å) [InSe₄, with angles of 97, 102, 110 and 120°]. Se1 has 2 In at 2.61 Å (110° apart), 1 Y at 3.06 Å and 2 Ba at 3.66 and 3.91 Å. Se2 has 2 Y at 2.84 Å (98° apart) and 3 Ba (1 at 3.31 and 2 at 3.33 Å). Se3 has 1 In at 2.67 Å, 2 Y at 2.95 Å and 3 Ba (1 at 3.52 and 2 at 3.59 Å). Se4 has 1 Y at 2.76 Å and 4 Ba (2 at 3.27 and 2 at 3.30 Å). Se5 has 1 In at 2.51 Å and 4 Ba (2 at 3.29 and 2 at 3.35 Å). The shortest Y–In distance is 3.82 Å.", "Formation energy: −2.049 eV per atom, from bcc Ba (space group Im-3m), hcp Y (space group P6_3/mmc, antiferromagnetic in the lowest state that our search found in r²SCAN0, unlike the real metal), tetragonal In (space group I4/mmm) and trigonal Se (space group P3_121).", "Magnetism: no moments.", "r²SCAN had relaxed the crystal to 30.42 Å³ per atom.", "Band gap (r²SCAN0): 3.06 eV, direct, at Γ. On this structure r²SCAN's gap is 1.70 eV, and direct."]}, "run_times": {"this_calculation": ["r²SCAN single point, 4 runs (18 atoms): from 24 s (10 k-points) to 68 s (80 k-points) on 4 vCPUs (AMD EPYC), summing to 3.5 min.", "r²SCAN relaxation (18 atoms, 20 k-points, 6 steps): 21 s on 16 vCPUs (AMD EPYC).", "r²SCAN0 relaxation (18 atoms, 10 k-points, 6 steps): 87 s on 16 vCPUs (AMD EPYC).", "r²SCAN single point with band energies (18 atoms, 20 k-points, bands at 54 k-points): 29 s on 16 vCPUs (Intel Xeon).", "r²SCAN single point with band energies (18 atoms, 20 k-points, bands at 5 k-points): 48 s on 4 vCPUs (AMD EPYC).", "r²SCAN0 single point (18 atoms, 20 k-points): 26 s on 32 vCPUs (AMD EPYC).", "Together these used 67 vCPU-minutes."]}}